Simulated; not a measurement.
{"formula": "BeGa2S4", "space_group": "I-4", "property": "band gap", "method": {"name": "HSE06, without phonons or spin–orbit coupling, but for the values that name the coupling", "program": "dft", "known_error": "In our tests on 150 semiconductors to which it gave 1 to 4 eV, HSE06 missed the measured gap by 0.3 eV on average, and was up to about 1 eV too narrow in ionic ones."}, "values": {"band_gap_eV": 3.88, "gap_type": "direct", "valence_top_at": "Γ", "conduction_bottom_at": "Γ", "least_direct_gap_eV": 3.88, "band_gap_with_spin_orbit_eV": 3.86}, "structure": {"cell": {"a": 5.099, "c": 10.336}, "sites": [["Be", "2a", 0, 0, 0], ["Ga", "2b", 0, 0, 0.5], ["Ga", "2c", 0, 0.5, 0.25], ["S", "8g", 0.2279, 0.2452, 0.8764]], "relaxed_in": "r²SCAN", "starting_structure": "a guess, made by putting other elements into another crystal's structure, and relaxing or resizing it with learned potentials"}, "ground_state": {"method": "r²SCAN", "program": "dft", "energy_above_hull_meV_per_atom": 6, "band_gap_eV": 3.26, "magnetic_order": "none"}, "notes_on_the_results": {"notes": ["The gap with spin–orbit coupling is HSE06's, less the 0.02 eV that the coupling takes from the gap in r²SCAN on this structure.", "The remaining notes are on the crystal's structure and ground state.", "The crystal lies 6 meV per atom above another structure of this formula, one from OQMD in space group I-42m."]}, "run_times": {"this_property": ["HSE06 single point with band energies (7 atoms, 4×4×4 k-mesh, bands at 1 k-point): 16 s on 16 vCPUs (Intel Xeon).", "r²SCAN+SOC single point with band energies (7 atoms, 75 k-points, with a search for the band edges over many further k-points): 19 s on 16 vCPUs (Intel Xeon).", "Together these used 9.3 vCPU-minutes.", "Of these, the runs added for a study of the band edges with spin–orbit coupling (methods run: r²SCAN+SOC) used 5.1 vCPU-minutes.", "A calculation may also rest on runs that weren't added for it."]}}